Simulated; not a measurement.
{"formula": "C18H30N12NiO8S6", "space_group": "P-1", "property": "relaxed structure and formation energy", "method": {"name": "r²SCAN+rVV10", "program": "dft", "known_error": "On molecular and organic crystals with hydrogen in our tests, none with a Hubbard U, it put 14 formation energies 0.1 eV per atom below their measured enthalpies, and made volumes 5% too small, on average. Its competing phases and elements may have used any of our builds. Put on one zero, their energies agreed within 0.13 meV per atom in nine of ten, but about one magnetic run in fifty ended in another state."}, "notes": ["The hull is built from a list of measured and predicted phases of these elements, in the same method. Most of those were relaxed by a learned potential and then loosely by DFT, which in a few left the potential's cell as it was.", "In our tests the cohesive energies of 22 transition metals missed by 0.4 eV per atom on average, and a compound carries its elements' errors in proportion.", "The formation energy leaves out zero-point energy, which matters with so much hydrogen, and in our tests those of compounds rich in N–H bonds lay 0.06 to 0.19 eV per atom below their measured enthalpies.", "The cohesive energy is relative to free atoms, and not to free molecules.", "An organic compound can lie far above the hull and still keep, since its bonds change only over high barriers.", "The groups are judged by their atoms' distances, and leave out bonds to metals.", "A label such as C1 counts that element's sites, in the structure's order.", "Our list of phases has no other structure of this formula, so none was compared."], "caution": "Some of these results are doubtful; see the notes after them.", "structure": {"cell": {"a": 7.185, "b": 9.851, "c": 11.087, "alpha": 86.13, "beta": 77.76, "gamma": 75.56}, "sites": [["Ni", "1a", 0, 0, 0], ["C", "2i", 0.0068, 0.1776, 0.4604], ["C", "2i", 0.018, 0.7467, 0.6474], ["C", "2i", 0.0813, 0.7604, 0.4259], ["C", "2i", 0.1284, 0.6086, 0.6422], ["C", "2i", 0.1904, 0.6228, 0.4202], ["C", "2i", 0.2155, 0.5433, 0.5279], ["C", "2i", 0.3193, 0.8357, 0.1147], ["C", "2i", 0.3262, 0.3978, 0.5191], ["C", "2i", 0.4361, 0.8669, 0.6917], ["O", "2i", 0.0151, 0.6142, 0.88], ["O", "2i", 0.0969, 0.387, 0.7821], ["O", "2i", 0.3314, 0.4643, 0.0626], ["O", "2i", 0.3555, 0.5002, 0.7982], ["N", "2i", 0.045, 0.8074, 0.0437], ["N", "2i", 0.2199, 0.749, 0.0876], ["N", "2i", 0.3914, 0.3396, 0.4132], ["N", "2i", 0.4485, 0.7959, 0.797], ["N", "2i", 0.4771, 0.7864, 0.162], ["N", "2i", 0.4891, 0.2034, 0.4148], ["H", "2i", 0.0503, 0.2058, 0.264], ["H", "2i", 0.0462, 0.7447, 0.9721], ["H", "2i", 0.0684, 0.207, 0.8867], ["H", "2i", 0.0602, 0.8193, 0.3417], ["H", "2i", 0.0976, 0.0715, 0.4556], ["H", "2i", 0.2099, 0.4317, 0.0818], ["H", "2i", 0.2561, 0.5726, 0.3322], ["H", "2i", 0.261, 0.6396, 0.0937], ["H", "2i", 0.3588, 0.4751, 0.9731], ["H", "2i", 0.3508, 0.3391, 0.6035], ["H", "2i", 0.4037, 0.8509, 0.8756], ["H", "2i", 0.4565, 0.145, 0.8085], ["H", "2i", 0.5219, 0.6825, 0.1843], ["H", "2i", 0.4901, 0.3085, 0.201], ["H", "2i", 0.5138, 0.8536, 0.5041], ["S", "2i", 0.1508, 0.5195, 0.785], ["S", "2i", 0.2417, 0.0119, 0.0827], ["S", "2i", 0.3248, 0.0401, 0.6851]], "relaxed_in": "r²SCAN+rVV10", "before_relaxation": {"source": "a measured one from the Crystallography Open Database", "space_group": "P-1", "cell": {"a": 7.385, "b": 9.904, "c": 11.314, "alpha": 86.67, "beta": 77.61, "gamma": 75.18}, "sites": [["Ni", "1a", 0, 0, 0], ["C", "2i", 0.0023, 0.1825, 0.4542], ["C", "2i", 0.0227, 0.7432, 0.6512], ["C", "2i", 0.0812, 0.755, 0.435], ["C", "2i", 0.1309, 0.6056, 0.6453], ["C", "2i", 0.1883, 0.618, 0.4283], ["C", "2i", 0.2145, 0.5402, 0.5333], ["C", "2i", 0.3097, 0.8382, 0.1156], ["C", "2i", 0.3257, 0.3935, 0.5217], ["C", "2i", 0.4364, 0.8689, 0.6882], ["O", "2i", 0.0233, 0.6127, 0.8785], ["O", "2i", 0.0992, 0.3872, 0.7821], ["O", "2i", 0.3292, 0.4618, 0.0667], ["O", "2i", 0.3526, 0.4955, 0.7958], ["N", "2i", 0.0431, 0.8083, 0.0458], ["N", "2i", 0.2131, 0.7521, 0.0906], ["N", "2i", 0.3916, 0.3381, 0.4183], ["N", "2i", 0.449, 0.7954, 0.7884], ["N", "2i", 0.4599, 0.7895, 0.1639], ["N", "2i", 0.4889, 0.1994, 0.4168], ["H", "2i", 0.0331, 0.2144, 0.274], ["H", "2i", 0.0473, 0.758, 0.9811], ["H", "2i", 0.0575, 0.2025, 0.8969], ["H", "2i", 0.0653, 0.8053, 0.3643], ["H", "2i", 0.0753, 0.0906, 0.4501], ["H", "2i", 0.224, 0.4388, 0.0908], ["H", "2i", 0.2437, 0.5769, 0.353], ["H", "2i", 0.2522, 0.6636, 0.1011], ["H", "2i", 0.3465, 0.4734, 0.9905], ["H", "2i", 0.3475, 0.3414, 0.5906], ["H", "2i", 0.4028, 0.8354, 0.8577], ["H", "2i", 0.4768, 0.1547, 0.8197], ["H", "2i", 0.4953, 0.7017, 0.1792], ["H", "2i", 0.4966, 0.2925, 0.2154], ["H", "2i", 0.4982, 0.8437, 0.5161], ["S", "2i", 0.1537, 0.5172, 0.7853], ["S", "2i", 0.2383, 0.0123, 0.0803], ["S", "2i", 0.3278, 0.0416, 0.6877]]}}, "values": {"formation_energy_eV_per_atom": -0.297, "energy_above_hull_meV_per_atom": 197, "cohesive_energy_eV_per_atom": 4.46, "band_gap_eV": 1.95, "gap_is_direct": false, "least_direct_gap_eV": 1.99, "density_g_per_cm3": 1.77, "volume_Å3_per_atom": 9.9, "magnetic_order": "none", "covalent_groups_of_non_metals_per_formula_unit": {"C8H8N3O3S2": 2, "CH5N3S": 2, "H2O": 2}, "dimensions_of_bonding": 0, "is_polar": false, "nearest_neighbours_Å": {"O–H": 0.97, "N–H": 1.01, "C–H": 1.08, "C–N": 1.29, "C–C": 1.38, "O–S": 1.46, "C–S": 1.7, "Ni–N": 1.89}, "neighbours": {"Ni": "2 N at 1.89 Å (180° apart) and 2 S at 2.16 Å [NiN₂S₂ square]", "C1, C2, C3 and C5": "1 H at 1.08 Å and 2 C at 1.38 to 1.40 Å (C–C–C 120 to 121°)", "C4": "2 C at 1.39 and 1.41 Å (121° apart) and 1 S at 1.78 Å", "C6": "3 C (1 at 1.40, 1 at 1.41 and 1 at 1.45 Å)", "C7 and C9": "2 N at 1.32 to 1.35 Å (118 to 120° apart) and 1 S at 1.70 to 1.72 Å", "C8": "1 H at 1.09 Å, 1 N at 1.29 Å and 1 C at 1.45 Å (N–C–C 120°)", "O1, O2 and O4": "1 S at 1.46 to 1.47 Å", "O3": "2 H at 0.97 and 0.98 Å (105° apart)", "N1": "2 H at 1.03 and 1.04 Å (106° apart), 1 N at 1.42 Å and 1 Ni at 1.89 Å (N–N–Ni 116°)", "N2 and N6": "1 H at 1.03 to 1.05 Å, 1 C at 1.33 to 1.35 Å and 1 N at 1.35 to 1.42 Å (C–N–N 118 to 120°)", "N3": "1 C at 1.29 Å and 1 N at 1.35 Å (C–N–N 116°)", "N4 and N5": "2 H at 1.01 to 1.02 Å (118 to 120° apart) and 1 C at 1.32 to 1.33 Å", "H1, H4, H5, H7 and H10": "1 C at 1.08 to 1.09 Å", "H2 and H13": "1 N at 1.02 to 1.04 Å, facing 1 O at 1.78 to 1.81 Å (N–H···O 165 to 169°)", "H3": "1 N at 1.03 Å, facing 1 O at 2.08 Å (N–H···O 129°)", "H6": "1 O at 0.98 Å, facing 1 O at 1.75 Å (O–H···O 176°)", "H8": "1 N at 1.05 Å, facing 1 O at 1.71 Å (N–H···O 165°)", "H9": "1 O at 0.97 Å, facing 1 O at 1.94 Å (O–H···O 168°)", "H11": "1 N at 1.01 Å, facing 1 N at 2.70 Å (N–H···N 122°)", "H12": "1 N at 1.02 Å, facing 1 S at 2.25 Å (N–H···S 160°)", "H14": "1 N at 1.01 Å, facing 1 O at 2.36 Å (N–H···O 135°)", "H15": "1 N at 1.03 Å, facing 1 S at 2.47 Å (N–H···S 155°)", "S1": "3 O (1 at 1.46 and 2 at 1.47 Å) and 1 C at 1.78 Å", "S2": "1 C at 1.72 Å and 1 Ni at 2.16 Å (C–S–Ni 98°)", "S3": "1 C at 1.70 Å"}, "lowest_mixture_of_other_formulas": [{"formula": "NH4CH2O2N", "space_group": "Ibam", "share_of_atoms": 0.566, "formation_energy_eV_per_atom": -0.731, "structure_is_from": "the Materials Project"}, {"formula": "C", "share_of_atoms": 0.189}, {"formula": "(NH4)2S5", "space_group": "P2_1/c", "share_of_atoms": 0.157, "formation_energy_eV_per_atom": -0.3, "structure_is_from": "the Materials Project"}, {"formula": "NiS2", "space_group": "Pa-3", "share_of_atoms": 0.04, "formation_energy_eV_per_atom": -0.46, "structure_is_from": "the Materials Project"}, {"formula": "N2", "space_group": "P4_2/mnm", "share_of_atoms": 0.034, "formation_energy_eV_per_atom": -0.047, "structure_is_from": "the Materials Project"}, {"formula": "(NH4)2SO4", "space_group": "Pna2_1", "share_of_atoms": 0.014, "formation_energy_eV_per_atom": -0.92, "structure_is_from": "the Materials Project"}], "energy_above_that_mixture_meV_per_atom": 197}, "measured": ["Measured at 298 K: a = 7.385 Å, b = 9.904 Å, c = 11.314 Å, α = 86.67°, β = 77.61° and γ = 75.18° (Zhang and Chen, Acta Crystallographica E, 2009; COD 2222208). The relaxed volume is 5.0% smaller. In the measured cell, the relaxed fractional coordinates put every atom but H within 0.12 Å of its measured place, and every H within 0.29 Å. A measured place of H is often rough, above all where it was found with X-rays, which hardly see H and put it too near the atom that it is bonded to."], "notes_on_the_results": {"notes": ["DFT reaches this structure both by itself and after a learned potential has taken the relaxation's first steps. No distortion of lower symmetry was looked for, except any that an order of spins or orbitals brings, so the crystal may be unstable against one.", "The strongest bonds, judged by their lengths, form separate C₈H₈O₃N₃S₂, NiC₂N₆H₁₀S₂ and H₂O groups, and the shortest contact between those is O–H at 1.71 Å. Between atoms other than H it is O–O at 2.72 Å.", "The formation energy is relative to ferromagnetic fcc Ni, graphite, O₂ molecules, N₂ molecules, H₂ molecules and orthorhombic S₈.", "No moments survive from a start with parallel spins.", "The band gap is indirect, from the zone-boundary point k = (0.5, 0, 0.5) to the zone-boundary point k = (0, 0, 0.5). The least direct gap lies at the zone-boundary point k = (0.5, 0, 0.5). Here k is in the reciprocal axes of the conventional cell.", "In our tests on crystals of molecules, so narrow a gap in r²SCAN+rVV10 was typically 40 to 50% narrower than HSE06's."]}, "run_times": {"relaxation_and_ground_state": ["The learned potential PET-OMat, first guess at the structure, which DFT may not use (75 atoms): 36 s on 4 vCPUs (Intel Xeon).", "r²SCAN+rVV10 single point, 2 runs (75 atoms, 12 k-points, spin-polarised): 22 to 30 s each on 16 vCPUs (Intel Xeon).", "r²SCAN+rVV10 relaxation, 4 runs (75 atoms): from 22 s (12 k-points, 2 steps) to 75 s (12 k-points, 15 steps) on 16 vCPUs, summing to 3.0 min.", "r²SCAN+rVV10 single point with band energies, 2 runs (75 atoms, 12 k-points): 40 s (bands at 34 k-points) and 2.0 min (bands at 102 k-points) on 16 vCPUs (Intel Xeon).", "Together these used 1.8 vCPU-hours."]}}